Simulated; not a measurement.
{"formula": "SrSi7P10", "space_group": "P1", "property": "Seebeck coefficient against doping and temperature", "of": {"carriers": "electrons"}, "method": {"name": "Boltzmann equation at a constant relaxation time, on HSE06's bands with spin–orbit coupling, as our own script fitted them to its levels and r²SCAN's", "program": "The DFT code and BoltzTraP2 26.3.1", "known_error": "In our tests on 16 doped crystals with gaps under 1 eV in r²SCAN, it missed 66 measured coefficients by 20 μV/K in the median, and nine in ten by under 70."}, "notes": ["BoltzTraP2 interpolated the bands from 443 k-points that symmetry leaves distinct, and misses further points near the edges by about 1 meV.", "Each mass is that of one parabolic band with as many electrons and the same conductivity or Seebeck coefficient.", "The values without an axis are for grains of all orientations side by side. In so low a symmetry the axes are the conductivity's principal ones, which are found anew at each doping and temperature.", "While one sign of carrier conducts, the coefficient depends on how the relaxation time changes with energy, and not on its length. The second set of values has scattering in proportion to the density of states, which in doped crystals missed measurements by more, nearly always falling short, and sometimes had the wrong sign.", "Doping only moves the Fermi level in the static crystal's bands, which is crude at 10²¹ per cm³. Phonon drag and polarons are left out, and whether the crystal can be so doped or so heated isn't calculated."], "structure": {"cell": {"a": 6.185, "b": 8.095, "c": 8.193, "alpha": 106.77, "beta": 99.14, "gamma": 105.19}, "sites": [["Sr", "1a", -0.0001, 0.0031, 0.0009], ["Si", "1a", 0.0431, 0.8233, 0.4481], ["Si", "1a", 0.2342, 0.5837, 0.0865], ["Si", "1a", 0.4197, 0.2963, 0.7406], ["Si", "1a", 0.4875, 0.6384, 0.5226], ["Si", "1a", 0.5702, 0.0096, 0.363], ["Si", "1a", 0.6662, 0.3803, 0.1713], ["Si", "1a", 0.9501, 0.4617, 0.6196], ["P", "1a", 0.1027, 0.3513, 0.8182], ["P", "1a", 0.2136, 0.7252, 0.6468], ["P", "1a", 0.28, 0.092, 0.4569], ["P", "1a", 0.3508, 0.4269, 0.2509], ["P", "1a", 0.443, 0.8462, 0.081], ["P", "1a", 0.5452, 0.1608, 0.9139], ["P", "1a", 0.6722, 0.5546, 0.7285], ["P", "1a", 0.7579, 0.9046, 0.5586], ["P", "1a", 0.8392, 0.2518, 0.3473], ["P", "1a", 0.9161, 0.6389, 0.1644]], "relaxed_in": "r²SCAN", "starting_structure": "a calculated one from the Open Quantum Materials Database"}, "values": {"net_doping_per_cm3": [1e+18, 1e+19, 1e+20, 1e+21], "seebeck_coefficient_microvolt_per_K": {"300 K": [-414, -228, -106, -35], "600 K": [-548, -354, -186, -69], "900 K": [-624, -428, -243, -96]}, "seebeck_coefficient_with_scattering_by_density_of_states_microvolt_per_K": {"300 K": [-340, -154, -38, -6], "600 K": [-445, -251, -93, -15], "900 K": [-516, -320, -143, -30]}, "seebeck_coefficient_by_axis_microvolt_per_K": {"best conducting": {"300 K": [-406, -219, -94, -32], "600 K": [-531, -337, -171, -61], "900 K": [-607, -411, -228, -86]}, "second": {"300 K": [-409, -224, -110, -31], "600 K": [-548, -355, -190, -69], "900 K": [-627, -430, -246, -104]}, "third": {"300 K": [-468, -284, -133, -43], "600 K": [-599, -402, -213, -80], "900 K": [-660, -463, -270, -103]}}, "conductivity_over_relaxation_time_1e18_per_ohm_m_s": {"300 K": [0.075, 0.74, 6.8, 50], "600 K": [0.068, 0.67, 6.4, 48], "900 K": [0.06, 0.6, 5.8, 44]}, "conductivity_over_relaxation_time_by_axis_1e18_per_ohm_m_s": {"best conducting": {"300 K": [0.13, 1.3, 11, 65], "600 K": [0.11, 1.1, 9.5, 61], "900 K": [0.09, 0.89, 8.2, 56]}, "second": {"300 K": [0.066, 0.64, 5.8, 44], "600 K": [0.058, 0.57, 5.5, 42], "900 K": [0.052, 0.52, 5.0, 40]}, "third": {"300 K": [0.025, 0.27, 4.0, 41], "600 K": [0.037, 0.37, 4.1, 40], "900 K": [0.04, 0.4, 4.1, 37]}}, "undoped_seebeck_coefficient_microvolt_per_K": {"900 K": -576}, "undoped_seebeck_coefficient_with_scattering_by_density_of_states_microvolt_per_K": {"900 K": -737}, "undoped_seebeck_coefficient_by_axis_microvolt_per_K": {"best conducting": {"900 K": -552}, "second": {"900 K": -629}, "third": {"900 K": -566}}, "undoped_conductivity_over_relaxation_time_1e18_per_ohm_m_s": {"900 K": 0.0024}, "undoped_conductivity_over_relaxation_time_by_axis_1e18_per_ohm_m_s": {"best conducting": {"900 K": 0.0036}, "second": {"900 K": 0.0019}, "third": {"900 K": 0.0018}}, "undoped_carriers_of_each_sign_per_cm3": {"900 K": 3.3e+16}, "fermi_level_above_the_conduction_band_bottom_eV": {"300 K": [-0.06, 0.01, 0.12, 0.36], "600 K": [-0.18, -0.06, 0.09, 0.34], "900 K": [-0.34, -0.16, 0.04, 0.32]}, "conductivity_mass_in_electron_masses": {"300 K": [0.38, 0.38, 0.41, 0.57], "600 K": [0.42, 0.42, 0.44, 0.59], "900 K": [0.47, 0.47, 0.49, 0.64]}, "seebeck_mass_in_electron_masses": {"300 K": [0.54, 0.57, 0.83, 1.2], "600 K": [0.77, 0.78, 0.91, 1.2], "900 K": [0.92, 0.93, 0.99, 1.1]}, "highest_power_factor_over_relaxation_time_1e10_W_per_m_K2_s": {"300 K": 8.5, "600 K": 27, "900 K": 46}, "doping_at_that_power_factor_per_cm3": {"300 K": 2e+20, "600 K": 3e+20, "900 K": 5e+20}, "seebeck_coefficient_at_that_power_factor_microvolt_per_K": {"300 K": -75, "600 K": -116, "900 K": -139}, "with_a_coefficient_of_at_least_100_microvolt_per_K": {"highest_power_factor_over_relaxation_time_1e10_W_per_m_K2_s": {"300 K": 7.9}, "doping_at_that_power_factor_per_cm3": {"300 K": 1e+20}, "seebeck_coefficient_at_that_power_factor_microvolt_per_K": {"300 K": -100}}, "gap_of_these_bands_eV": 1.36}, "ground_state": {"method": "r²SCAN", "program": "dft", "energy_above_hull_meV_per_atom": 0, "magnetic_order": "none"}, "notes_on_the_results": {"notes": ["The bands are r²SCAN's, corrected by a fit to HSE06's own levels at 47 k-points. Near the edges the fit misses a point that is left out of it by about 2 meV, on average.", "The bands have a gap of 1.36 eV, against a gap of 1.00 eV in r²SCAN with spin–orbit coupling.", "Within 0.3 eV of their bottom, the conduction bands have minima at the zone-boundary point k = (0, 0, 0.5) (one valley), at the zone-boundary point k = (0.5, −0.5, 0) (one valley, 0.08 eV higher) and at the zone-boundary point k = (0.5, −0.5, 0.5) (one valley, 0.12 eV higher). Here k is in the reciprocal axes of the conventional cell. Valleys with a barrier of under 15 meV between them count as one.", "The undoped values hang on the gap, and the coefficient above all on the assumption that electrons and holes have the same relaxation time. At 900 K they hold only for a perfect crystal, since a real one's defects can outnumber so few carriers. At 300 and 600 K the gap is too wide for the sums to give them.", "The highest power factor is sought among the dopings of 10¹⁷ to 10²¹ per cm³ that give the coefficient the carriers' own sign, and leave the Fermi level within 0.5 eV of the gap. At 300 K its coefficient is under 100 μV/K in size, so the carriers' own conduction of heat would leave a poor thermoelectric.", "The remaining notes are on the crystal's structure and ground state.", "At its size, the gap in r²SCAN is typically 20 to 40% too narrow, by our tests, and can be under half the real one."]}, "run_times": {"this_property": ["r²SCAN+SOC single point with band energies, 7 runs (18 atoms, 36 k-points): from 21 s (bands at 7 k-points) to 1.8 min (bands at 119 k-points) on 16 vCPUs (AMD EPYC), summing to 7.5 min.", "Gaussian-process model of a hybrid's correction to the bands, 3 runs: 4 to 5 s each on 4 vCPUs (Intel Xeon), summing to 13 s.", "HSE06+SOC single point with band energies, 2 runs (18 atoms, 12 k-points, light settings): 2.9 min (bands at 18 k-points) and 4.2 min (bands at 22 k-points) on 16 vCPUs (AMD EPYC).", "BoltzTraP2, band interpolation and Boltzmann transport (18 atoms, 20 bands, 443 irreducible k-points): 7 s on 4 vCPUs (Intel Xeon).", "BoltzTraP2, band interpolation and search for valleys (18 atoms, 20 bands, 443 irreducible k-points): 4 s on 4 vCPUs (Intel Xeon).", "Together these used 3.9 vCPU-hours."]}}